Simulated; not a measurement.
{"material": "amorphous Ca₃₆Al₃₃Si₃₁ oxide", "family": "silicate glasses and oxynitrides", "design": {"base": "Al", "second": "Si", "second_percent": 31, "third": "Ca", "third_percent": 36, "fourth": null, "fourth_percent": 0, "nitrogen": 0}, "nominal_atomic_percent": {"Al": 13.33, "Ca": 14.55, "O": 59.6, "Si": 12.53}, "method": "One cell of this glass, which learned potentials quenched from the melt and DFT then relaxed. One cell's values scatter about the glass's. Springs kept the hot anions from pairing. So fast a quench leaves more disorder than a real glass has, and the composition may really crystallise or unmix. VASP then calculated the cells in r²SCAN+rVV10 at one k-point, without spin. A learned potential proposes how the ions follow a strain or a field, and directions in which it slides are pinned. That can leave one cell's modulus a fifth too high. The moduli are Voigt's averages, an upper bound. Neighbours are counted within 1.32 times the cation's usual distance to its three nearest anions, and their means are over the cations. The mean bond length averages each kind of bond's median. The formation energy is from the elements' crystals and molecules, with no correction. The electrons' responses are plain r²SCAN's. The spectrum is of independent electrons on a finer mesh, with the empty bands raised by HSE06's shift. Tauc's line is fitted where α is 30,000 to 200,000 per cm, and no gap is given where it ends well below the cells' lowest transitions. The index is at 633 nm, from ε∞ in a finite field, with that spectrum's dispersion.", "check_against_measurements": {"summary": "Against measurements on dense films and bulk glasses of oxides and oxynitrides, this method's mean error, and its root-mean-square error in a change, were: density 1% low and 5% (45 cases); Young's modulus 18% low and 21% (29 cases); index 1% high and 3% (34 cases); dielectric constant κ 3% low and 37% (76 cases); Tauc gap 13% low and 23% (31 cases, and 1 with no value). Over amorphous materials of all sorts, they were 1% high and 2% for 50 bond lengths, and 1% high and 13% for 53 coordination numbers. No formation energy or thermal conductivity was compared.", "properties": {"density": {"bar": "met", "least_change_taken_as_resolved": "12%"}, "Young's modulus": {"bar": "missed, with an error in a change of 21% (23% among films), against a bar of 11% and 64% for predicting no change", "least_change_taken_as_resolved": "26%"}, "refractive index": {"bar": "missed, with an error in a change of 4.1% among films, against a bar of 3.5% and 19% for predicting no change", "least_change_taken_as_resolved": "7%"}, "dielectric constant κ": {"bar": "missed, with an error in a change of 37% (45% among films), against a bar of 15% and 90% for predicting no change", "least_change_taken_as_resolved": "45%"}, "Tauc gap": {"bar": "missed, with an error in a change of 23%, against a bar of 9% and 39% for predicting no change", "least_change_taken_as_resolved": "26%"}, "mean bond length": {"bar": "missed, with an error in a change of 2.7% among films, against a bar of 2% and 22% for predicting no change", "least_change_taken_as_resolved": "4%"}, "mean coordination number": {"bar": "missed, with an error in a change of 13% (15% among films), against a bar of 10% and 69% for predicting no change", "least_change_taken_as_resolved": "17%"}}}, "atoms_in_the_cell": {"Al": 14, "Ca": 15, "O": 62, "Si": 13}, "density_g_per_cm3": 2.77, "youngs_modulus_gpa": 71.12, "mean_coordination": 4.643, "mean_bond_length_angstrom": 1.995, "formation_energy_ev_per_atom": -3.225, "static_dielectric_constant": 8.346, "refractive_index": 1.63, "tauc_gap_ev": 5.897, "bulk_modulus_gpa": 57.702, "shear_modulus_gpa": 27.468, "electronic_dielectric_constant": 2.614, "hse06_gap_between_levels_at_gamma_ev": 5.236, "failures": [], "structure_from_the_learned_potential": {"cubic_cell_side_angstrom": 11.219, "positions_angstrom": {"Al": [[1.736, 8.709, 2.758], [11.078, 0.224, 8.828], [4.717, 9.241, 2.557], [3.609, 7.448, 8.541], [4.476, 5.32, 0.106], [2.855, 3.051, 4.689], [10.836, 7.183, 8.095], [10.471, 1.648, 0.261], [0.576, 4.356, 8.293], [9.678, 4.092, 4.511], [9.211, 3.587, 9.607], [6.679, 11.194, 9.302], [6.956, 7.355, 4.068], [8.762, 5.795, 2.098]], "Ca": [[6.157, 8.676, 10.627], [6.472, 2.633, 10.435], [2.898, 11.209, 9.971], [6.322, 4.26, 2.998], [3.564, 6.04, 3.15], [7.411, 2.703, 6.774], [0.837, 5.425, 11.181], [5.068, 5.792, 6.357], [8.458, 9.214, 7.238], [1.857, 11.069, 4.511], [8.263, 1.576, 2.289], [4.943, 9.876, 6.795], [9.682, 9.333, 2.677], [0.929, 5.904, 5.191], [3.438, 2.741, 1.612]], "O": [[9.537, 8.89, 0.372], [4.379, 3.837, 10.332], [9.653, 5.541, 5.487], [3.217, 9.578, 3.306], [5.367, 1.731, 6.108], [5.531, 10.186, 1.345], [2.818, 1.773, 5.895], [1.791, 2.297, 3.458], [3.937, 0.459, 7.965], [10.051, 6.341, 0.979], [9.299, 2.94, 7.99], [7.276, 5.029, 6.606], [3.872, 8.437, 10.143], [8.997, 2.498, 10.971], [1.671, 7.108, 3.431], [9.102, 6.893, 7.694], [0.555, 5.876, 7.473], [9.722, 0.122, 0.831], [3.54, 0.686, 0.897], [2.231, 9.763, 6.239], [7.487, 5.193, 1.013], [6.102, 8.934, 3.726], [2.983, 6.271, 0.012], [7.029, 1.513, 8.647], [7.582, 10.534, 10.759], [5.272, 0.34, 10.349], [11.034, 8.728, 7.219], [6.545, 9.675, 8.5], [5.702, 6.15, 4.101], [4.683, 7.787, 7.244], [8.253, 7.27, 2.882], [1.991, 4.043, 9.298], [0.467, 9.784, 3.266], [1.996, 7.978, 8.251], [6.045, 1.679, 1.291], [4.096, 3.182, 7.789], [0.054, 4.183, 3.786], [1.54, 4.022, 1.547], [7.743, 7.458, 5.64], [3.877, 5.679, 8.485], [10.779, 2.296, 1.895], [7.09, 10.293, 5.789], [6.987, 2.362, 4.176], [10.691, 4.455, 9.677], [5.487, 0.15, 4.007], [1.949, 8.588, 0.936], [5.778, 6.256, 10.585], [10.823, 7.279, 9.878], [8.662, 4.358, 3.117], [10.596, 0.792, 7.229], [4.604, 4.664, 1.674], [0.483, 3.213, 6.978], [1.27, 10.449, 8.625], [9.745, 10.428, 9.395], [7.675, 4.524, 9.706], [8.156, 7.094, 10.485], [9.543, 2.611, 5.473], [4.411, 2.644, 3.807], [4.418, 7.813, 1.501], [8.06, 10.77, 3.296], [2.966, 4.742, 4.997], [0.332, 1.263, 10.174]], "Si": [[9.164, 10.355, 10.891], [10.353, 2.348, 6.885], [1.371, 9.267, 7.481], [9.7, 7.383, 10.99], [5.562, 1.713, 4.468], [5.131, 0.423, 0.763], [3.538, 4.18, 8.955], [3.97, 1.727, 7.033], [0.68, 3.214, 2.641], [3.234, 7.86, 0.337], [7.292, 5.716, 10.714], [6.827, 10.389, 4.233], [8.429, 6.153, 6.398]]}}, "structure_relaxed_by_dft": {"cubic_cell_side_angstrom": 11.188, "positions_angstrom": {"Al": [[1.719, 8.7, 2.745], [11.05, 0.212, 8.796], [4.704, 9.217, 2.557], [3.604, 7.419, 8.51], [4.458, 5.321, 0.116], [2.83, 3.041, 4.698], [10.814, 7.162, 8.063], [10.437, 1.652, 0.252], [0.575, 4.332, 8.252], [9.649, 4.074, 4.486], [9.176, 3.569, 9.549], [6.636, 11.174, 9.273], [6.935, 7.324, 4.061], [8.743, 5.762, 2.078]], "Ca": [[6.135, 8.653, 10.596], [6.463, 2.621, 10.426], [2.873, 11.184, 9.973], [6.299, 4.232, 2.971], [3.554, 6.048, 3.16], [7.386, 2.679, 6.742], [0.842, 5.394, 11.129], [5.04, 5.757, 6.331], [8.412, 9.182, 7.243], [1.83, 11.047, 4.499], [8.275, 1.584, 2.323], [4.911, 9.835, 6.766], [9.648, 9.289, 2.672], [0.914, 5.911, 5.167], [3.443, 2.746, 1.621]], "O": [[9.505, 8.868, 0.374], [4.363, 3.822, 10.327], [9.607, 5.515, 5.468], [3.203, 9.544, 3.308], [5.348, 1.688, 6.099], [5.515, 10.158, 1.342], [2.803, 1.759, 5.898], [1.773, 2.287, 3.46], [3.931, 0.439, 7.975], [10.033, 6.316, 0.968], [9.286, 2.925, 7.933], [7.241, 5.0, 6.604], [3.859, 8.423, 10.098], [8.962, 2.494, 10.923], [1.635, 7.089, 3.392], [9.076, 6.867, 7.685], [0.553, 5.849, 7.434], [9.697, 0.128, 0.826], [3.516, 0.686, 0.924], [2.256, 9.737, 6.218], [7.469, 5.171, 0.985], [6.086, 8.898, 3.718], [2.961, 6.263, 0.005], [7.009, 1.519, 8.618], [7.546, 10.514, 10.727], [5.254, 0.388, 10.337], [11.009, 8.699, 7.168], [6.495, 9.648, 8.484], [5.688, 6.116, 4.091], [4.664, 7.748, 7.197], [8.234, 7.231, 2.877], [1.982, 4.01, 9.263], [0.454, 9.773, 3.256], [1.988, 7.936, 8.22], [6.016, 1.7, 1.328], [4.104, 3.165, 7.773], [0.056, 4.194, 3.765], [1.541, 3.999, 1.524], [7.71, 7.435, 5.635], [3.871, 5.656, 8.474], [10.735, 2.296, 1.889], [7.076, 10.27, 5.782], [6.971, 2.354, 4.19], [10.652, 4.443, 9.63], [5.473, 0.141, 3.98], [1.938, 8.602, 0.923], [5.755, 6.248, 10.548], [10.815, 7.276, 9.842], [8.636, 4.319, 3.086], [10.581, 0.769, 7.19], [4.579, 4.675, 1.688], [0.502, 3.194, 6.928], [1.274, 10.406, 8.602], [9.709, 10.393, 9.358], [7.646, 4.507, 9.645], [8.142, 7.076, 10.433], [9.542, 2.576, 5.416], [4.388, 2.641, 3.815], [4.402, 7.794, 1.492], [8.046, 10.732, 3.284], [2.943, 4.738, 4.988], [0.334, 1.261, 10.135]], "Si": [[9.127, 10.33, 10.859], [10.342, 2.323, 6.834], [1.377, 9.234, 7.45], [9.683, 7.366, 10.95], [5.541, 1.699, 4.459], [5.112, 0.436, 0.786], [3.536, 4.155, 8.939], [3.961, 1.702, 7.033], [0.675, 3.208, 2.63], [3.215, 7.855, 0.327], [7.271, 5.701, 10.654], [6.812, 10.351, 4.222], [8.393, 6.127, 6.396]]}}, "run_times": ["melt and quench on the learned potential PET-MAD-S 1.6 (with VASP's single points, to correct its pressure), 6 runs (99 to 104 atoms): 4,645 to 6,736 s each on 4 vCPUs (AMD EPYC).", "r²SCAN+rVV10 relaxation in VASP, 6 runs (99 to 104 atoms): 375 to 4,905 s each on 16 vCPUs (AMD EPYC, Intel Xeon).", "r²SCAN response to a field in VASP, 4 runs (104 atoms): 718 to 2,121 s each on 16 vCPUs (AMD EPYC, Intel Xeon).", "r²SCAN+rVV10 force constants in VASP, 4 runs (104 atoms): 505 to 817 s each on 16 vCPUs (AMD EPYC, Intel Xeon).", "r²SCAN+rVV10 elastic constants in VASP, 6 runs (99 to 104 atoms): 692 to 1,188 s each on 16 vCPUs (AMD EPYC, Intel Xeon).", "HSE06 levels in VASP, 4 runs (104 atoms): 125 to 239 s each on 16 vCPUs (AMD EPYC, Intel Xeon).", "r²SCAN optical spectrum in VASP, 4 runs (104 atoms): 528 to 834 s each on 16 vCPUs (AMD EPYC)."]}